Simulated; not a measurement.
{"formula": "HfTi3Cu2", "space_group": "P4mm", "property": "electric field gradients and quadrupole couplings", "method": {"name": "r²SCAN", "program": "dft", "known_error": "In our tests on 74 crystals, 83 quadrupole couplings of various elements lay typically 10% from the measured ones, and within 25% four times in five, though small ones can be far off."}, "notes": ["The gradients are for atoms at rest. Vzz is the tensor's principal value of largest size. A coupling is the size of eQVzz/h, for the isotope's tabulated quadrupole moment Q (Stone, IAEA, INDC(NDS)-0833, 2021). A site's number counts its element's sites in the structure's order.", "Spin–orbit coupling is left out, which can move the gradients at and beside Hf. In our tests it moved some heavy elements' by next to nothing, and Bi's in Bi₂Se₃ by over half."], "caution": "Some of these results are doubtful; see the notes after them.", "structure": {"cell": {"a": 3.002, "c": 10.66}, "sites": [["Hf", "1a", 0, 0, 0], ["Ti", "1a", 0, 0, 0.3281], ["Ti", "1b", 0.5, 0.5, 0.4986], ["Ti", "1b", 0.5, 0.5, 0.8091], ["Cu", "1a", 0, 0, 0.6528], ["Cu", "1b", 0.5, 0.5, 0.1798]], "relaxed_in": "r²SCAN", "starting_structure": "a calculated one from the Open Quantum Materials Database"}, "values": {"sites": {"Hf": {"Vzz_1e21_V_per_m2": -8.26, "asymmetry": 0.0, "isotope": "177Hf", "quadrupole_coupling_size_MHz": 673, "highest_NQR_line_MHz": 144}, "Ti1": {"Vzz_1e21_V_per_m2": 0.73, "asymmetry": 0.0, "isotope": "49Ti", "quadrupole_coupling_size_MHz": 4.35, "highest_NQR_line_MHz": 0.933}, "Ti2": {"Vzz_1e21_V_per_m2": 0.49, "asymmetry": 0.0, "isotope": "49Ti", "quadrupole_coupling_size_MHz": 2.91, "highest_NQR_line_MHz": 0.623}, "Ti3": {"Vzz_1e21_V_per_m2": -0.77, "asymmetry": 0.0, "isotope": "49Ti", "quadrupole_coupling_size_MHz": 4.58, "highest_NQR_line_MHz": 0.982}, "Cu1": {"Vzz_1e21_V_per_m2": -4.54, "asymmetry": 0.0, "Vzz_axis": "along c", "isotope": "63Cu", "quadrupole_coupling_size_MHz": 24.2, "highest_NQR_line_MHz": 12.1}, "Cu2": {"Vzz_1e21_V_per_m2": -4.05, "asymmetry": 0.0, "Vzz_axis": "along c", "isotope": "63Cu", "quadrupole_coupling_size_MHz": 21.5, "highest_NQR_line_MHz": 10.8}}}, "ground_state": {"method": "r²SCAN", "program": "dft", "energy_above_hull_meV_per_atom": 14, "magnetic_order": "none"}, "notes_on_the_results": {"notes": ["By Löwdin's projections, Cu1's d orbitals hold 9.67 electrons, and dxy + dx²−y² − (dxz + dyz)/2 − dz² is −0.02, with z along the axis of Vzz; Cu2's d orbitals hold 9.66 electrons, and dxy + dx²−y² − (dxz + dyz)/2 − dz² is −0.01, with z along the axis of Vzz. These counts move charge from anions to cations, so they compare only between sites with like neighbours, and to about 0.03 electron. A positive imbalance makes Vzz more positive, but uneven p orbitals, which aren't counted, often outweigh it.", "At Hf, Ti1, Ti2 and Ti3, a coarser mesh of k-points may change the gradient by up to a quarter, or by 0.04 × 10²¹ V/m² where it is small."]}, "run_times": {"this_property": ["r²SCAN single point with electric field gradients (6 atoms, 4,000 k-points): 30 s on 16 vCPUs (AMD EPYC).", "r²SCAN single point with electric field gradients (6 atoms, 1,800 k-points): 38 s on 4 vCPUs (AMD EPYC).", "r²SCAN single point (6 atoms, 864 k-points): 33 s on 4 vCPUs (AMD EPYC).", "Together these used 13 vCPU-minutes."]}}